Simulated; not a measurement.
{"formula": "RuPd7Pt4", "space_group": "P-3m1", "property": "plasma frequency and Fermi velocity", "method": {"name": "r²SCAN", "program": "The DFT code and BoltzTraP2 26.3.1", "known_error": "In our tests on 28 metals, its plasma frequencies missed the measured ones by 13% in the median and were mostly too high, most of all in the magnets Fe and FeSn, at 1.7 and 2.6 times the measured."}, "notes": ["BoltzTraP2 interpolated the bands from 6389 irreducible k-points. The sums over the Fermi surface are at 300 K, without spin–orbit coupling. The plasma frequency is Drude's, unscreened. All electrons are taken to have one mean free path λ, which isn't calculated. Correlations that make electrons heavier are left out.", "These are the figures of the magnetic order that is given, and can change much with that order."], "caution": "The crystal's structure or ground state is in some doubt; see the notes after the results.", "values": {"plasma_frequency_eV": 6.19, "rms_fermi_velocity_1e5_m_per_s": 3.9, "resistivity_times_mean_free_path_1e-16_ohm_m2": 6.24, "lowest_plasma_frequency_eV": 4.06, "highest_plasma_frequency_eV": 7.02, "resistivity_times_mean_free_path_along_best_axis_1e-16_ohm_m2": 4.94, "resistivity_times_mean_free_path_along_worst_axis_1e-16_ohm_m2": 13.2, "spin_polarisation_of_current_percent": -1}, "structure": {"cell": {"a": 2.751, "c": 27.285}, "sites": [["Ru", "1a", 0, 0, 0], ["Pd", "1b", 0, 0, 0.5], ["Pd", "2c", 0, 0, 0.2487], ["Pd", "2d", "1/3", "2/3", 0.079], ["Pd", "2d", "1/3", "2/3", 0.3317], ["Pt", "2d", "1/3", "2/3", 0.584], ["Pt", "2d", "1/3", "2/3", 0.836]], "relaxed_in": "r²SCAN", "starting_structure": "a calculated one from the Alexandria database"}, "ground_state": {"method": "r²SCAN", "program": "dft", "energy_above_hull_meV_per_atom": 35, "magnetic_order": "ferromagnetic", "kind_of_order_is_decided_in_this_method": false}, "notes_on_the_results": {"notes": ["The plasma frequency is 7.02 eV in the ab plane and 4.06 along c, with a root mean square of 6.19.", "The resistivity times λ is 4.94 × 10⁻¹⁶ Ω m² in the ab plane and 13.2 along c, with a harmonic mean of 6.24.", "The mean plasma frequency is 4.36 eV for the majority spin and 4.40 eV for the minority spin, which add in squares. In these sums the two spins have 0.49 and 0.94 states per eV and atom, with root-mean-square velocities of 4.70 and 3.42 × 10⁵ m/s. With one relaxation time, the current's spin polarisation is 1%, in favour of the minority spin.", "The remaining notes are on the crystal's structure and ground state.", "The magnetic order is undecided, since the lowest states are too close to rank with confidence. DFT often gives a metal weak moments that the real one lacks, so this one's may not be real.", "Spin–orbit coupling takes the ground state's largest spin moment from 0.36 to 0.21 μB."]}, "run_times": {"this_property": ["r²SCAN single point with band energies, 46 runs (12 atoms, 648 k-points, spin-polarised): from 23 s (bands at 122 k-points) to 1.7 min (bands at 281 k-points) on 16 vCPUs, summing to 33 min.", "BoltzTraP2, band interpolation and Boltzmann transport, 5 runs (12 atoms): from 26 s (55 bands, 61 irreducible k-points) to 2.4 min (57 bands, 2,459 irreducible k-points) on 4 vCPUs (AMD EPYC), summing to 4.8 min.", "BoltzTraP2, band interpolation and Boltzmann transport (12 atoms, 57 bands, 6,389 irreducible k-points): 3.4 min on 32 vCPUs (Intel Xeon).", "Together these used 11 vCPU-hours."]}}